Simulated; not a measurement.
{"formula": "Np3PN6", "space_group": "Cmc2_1", "property": "refractive index and optical absorption", "method": {"name": "r²SCAN by independent particles, moved to HSE06's gap, without excitons, local fields, phonons or spin–orbit coupling", "program": "dft", "known_error": "We have no test on magnets, and in our tests on 54 other crystals with direct gaps over 1.2 eV, it missed the refractive index measured below the gap by 3% on average."}, "notes": ["Spin–orbit coupling, which is left out, splits a partly filled f shell, and may change the gap and this spectrum markedly.", "The onsets share the error of HSE06's gap. We have no test on such magnets, and in our tests on four magnetic dioxides of actinides HSE06 missed the measured gap by 0.3 eV on average.", "Coordinates of k are in the reciprocal axes of the conventional cell.", "The remaining notes are on the crystal's structure and ground state.", "A partly filled 5f shell has several states in r²SCAN, and a calculation can end in one that is up to 0.1 eV per atom above the lowest, with another gap and another ranking of the magnetic orders.", "The ground state's moments on neptunium are the spins alone, without the orbital moments that spin–orbit coupling brings. The real moments on neptunium, and their order, may be quite different, or they may vanish.", "r²SCAN puts the filled 5f levels of neptunium too high and the empty ones too low, so the real gap may be much wider than r²SCAN's.", "r²SCAN can choose the wrong magnetic order, or give one to a crystal that really has none."], "caution": "Some of these results are doubtful; see the notes after them.", "values": {"refractive_index_at_long_wavelengths": 3.32, "electronic_permittivity": 11.0, "refractive_index_at_589_nm": 2.99, "refractive_index_at_589_nm_by_polarisation": {"along a": 2.66, "along b": 3.01, "along c": 3.38}, "birefringence_at_long_wavelengths": 0.489, "birefringence_at_589_nm": 0.622, "abbe_number": null, "onset_of_direct_absorption_at_1_per_μm_eV": 1.49, "onset_above_band_gap_eV": 0.16, "onset_of_direct_absorption_at_10_per_μm_eV": 1.53, "direct_absorption_at_589_nm_per_μm": 39, "efficiency_of_an_ideal_solar_cell_0.5_μm_thick_by_direct_absorption_percent": 27.7}, "structure": {"cell": {"a": 8.908, "b": 11.304, "c": 5.305}, "sites": [["Np", "4a", 0, 0.1071, 0], ["Np", "8b", 0.1951, 0.3923, 0.0212], ["P", "4a", 0, 0.3084, 0.5769], ["N", "4a", 0, 0.2941, 0.267], ["N", "4a", 0, 0.444, 0.6906], ["N", "8b", 0.1453, 0.2428, 0.7163], ["N", "8b", 0.1595, 0.0115, 0.2686]], "relaxed_in": "r²SCAN", "starting_structure": "a calculated one from the Open Quantum Materials Database"}, "ground_state": {"method": "r²SCAN", "program": "dft", "energy_above_hull_meV_per_atom": 30, "magnetic_order": "ferromagnetic"}, "notes_on_the_results": {"notes": ["Every transition is moved up by 1.22 eV, which makes the least direct gap 1.49 eV, as in HSE06. The band gap in HSE06 is 1.32 eV, and without phonons nothing is absorbed between the two.", "The transition across r²SCAN's least direct gap, at a point near k = (0.16, 0.96, 0), is weak: its Kane energy 2|p|²/m is 0.03 eV, as a mean over polarisations (0.05 along a, 0.04 along b and 0.00 along c). No transition at that point up to 3.0 eV higher has a mean Kane energy of 1 eV. But absorption is strong just above that gap, so the transition across the least direct gap doesn't describe the edge.", "The polarisations' onsets lie close together: their spread, from where one reaches 1 per μm to where all do, is 0.02 eV.", "Up to 8 eV, the mean ε₂, smoothed by 0.1 eV, has peaks of 12 at 1.9 eV and 7.6 at 5.3 eV.", "Light of 589 nm lies above the direct gap, so the index there is the real part of a complex one, which we haven't tested and which can change fast with the wavelength. The mean index doesn't rise from 656 nm to 486, where it is 3.62 and 2.55, so it has no Abbe number.", "Sunlight (AM1.5G) offers 35.4 mA/cm² above the band gap of 1.32 eV, of which a film 500 nm thick on a mirror, with no reflection at its front, absorbs 29.5 by direct transitions. With only the radiative loss of a perfect absorber with that gap, a film's efficiency would be 27.7%. That is as uncertain as the absorption near the edge.", "The shift exceeds the gap that it corrects, so the strength of the absorption near the edge is uncertain. Where that absorption is strong, the index is uncertain too, even at long wavelengths. In a magnet one shift for all transitions is crude, and those within an ion's own shell, which colour many such crystals, are missing. Its magnetic order, with its orbitals, has less symmetry than the given structure, and so adds to any difference between polarisations. Domains, or warmth, would average that part out. Local fields, which are strong in a molecule or a molecular ion, would lower the index most along its bonds, and can halve the birefringence. With Np, spin–orbit coupling could lower the edge by anything from almost nothing to about 1.2 eV, and no value from this spectrum is corrected for that. If p, d or f levels of Np form a band edge, spin–orbit coupling mixes them, which can brighten a weak or forbidden transition, though not one that parity forbids. r²SCAN misplaces the f levels of Np, so the transitions from or to them are unreliable.", "The order of its spins splits polarisations that the given structure makes alike, so the spread of the onsets is unsure, and the birefringence may owe something to that order.", "The remaining notes are on the crystal's structure and ground state.", "A distortion to a lower symmetry strains the crystal by up to 0.6% and shifts atoms by up to 0.09 Å, which is averaged out in the structure that is given."]}, "run_times": {"this_property": ["HSE06 single point with band energies, 2 runs (20 atoms, 24 k-points, bands at 8 k-points, spin-polarised): 8.5 to 30 min each on 16 vCPUs.", "PBEsol+U single point, 2 runs (20 atoms, 12 k-points, spin-polarised): 48 s to 4.7 min each on 4 vCPUs (Intel Xeon).", "PBEsol+U search for the lowest filling of the orbitals (20 atoms, 12 k-points, spin-polarised, light settings): 6.7 min on 4 vCPUs (Intel Xeon).", "HSE06 single point with band energies, with its SCF unconverged (20 atoms, 24 k-points, bands at 8 k-points, spin-polarised): 3.7 min on 16 vCPUs (Intel Xeon).", "r²SCAN single point with independent-particle optics, with its SCF unconverged, 2 runs (20 atoms, 150 k-points, 131 empty bands, spin-polarised): 5.5 to 8.2 min each on 16 vCPUs.", "r²SCAN single point with independent-particle optics (20 atoms, 150 k-points, 131 empty bands, k·p interpolation between the k-points, spin-polarised): 21 min on 32 vCPUs (Intel Xeon).", "r²SCAN single point with independent-particle optics (20 atoms, 150 k-points, 1 k-point for the optics, 96 empty bands, spin-polarised): 13 min on 16 vCPUs (Intel Xeon).", "Together these used 30 vCPU-hours."]}}